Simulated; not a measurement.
{"formula": "ZnMo6Te6", "space_group": "C2", "property": "electric field gradients and quadrupole couplings", "method": {"name": "r²SCAN+rVV10", "program": "dft", "known_error": "In our tests on 74 crystals, 83 quadrupole couplings of various elements lay typically 10% from the measured ones, and within 25% four times in five, though small ones can be far off."}, "notes": ["The gradients are for atoms at rest. Vzz is the tensor's principal value of largest size. A coupling is the size of eQVzz/h, for the isotope's tabulated quadrupole moment Q (Stone, IAEA, INDC(NDS)-0833, 2021). A site's number counts its element's sites in the structure's order.", "Spin–orbit coupling is left out, which can move the gradients at and beside Te. In our tests it moved some heavy elements' by next to nothing, and Bi's in Bi₂Se₃ by over half."], "caution": "Some of these results are doubtful; see the notes after them.", "structure": {"cell": {"a": 17.766, "b": 4.564, "c": 9.639, "beta": 122.49}, "sites": [["Zn", "2a", 0, 0, 0], ["Mo", "4c", 0.1485, 0.7695, 0.91], ["Mo", "4c", 0.1945, 0.2694, 0.8141], ["Mo", "4c", 0.2039, 0.2698, 0.0957], ["Te", "4c", 0.0295, 0.2808, 0.7912], ["Te", "4c", 0.1318, 0.7698, 0.6042], ["Te", "4c", 0.1566, 0.759, 0.2195]], "relaxed_in": "r²SCAN+rVV10", "starting_structure": "a guess, made by putting other elements into another crystal's structure, and relaxing or resizing it with learned potentials"}, "values": {"sites": {"Zn": {"Vzz_1e21_V_per_m2": 2.3, "asymmetry": 0.53, "Vzz_axis": "along b", "isotope": "67Zn", "quadrupole_coupling_size_MHz": 6.79, "highest_NQR_line_MHz": 1.94}, "Mo1": {"Vzz_1e21_V_per_m2": -7.31, "asymmetry": 0.69, "isotope": "95Mo", "quadrupole_coupling_size_MHz": 3.89, "highest_NQR_line_MHz": 1.08}, "Mo2": {"Vzz_1e21_V_per_m2": -7.88, "asymmetry": 0.2, "isotope": "95Mo", "quadrupole_coupling_size_MHz": 4.19, "highest_NQR_line_MHz": 1.25}, "Mo3": {"Vzz_1e21_V_per_m2": -7.27, "asymmetry": 0.72, "isotope": "95Mo", "quadrupole_coupling_size_MHz": 3.87, "highest_NQR_line_MHz": 1.07}, "Te1": {"Vzz_1e21_V_per_m2": -14.9, "asymmetry": 0.31}, "Te2": {"Vzz_1e21_V_per_m2": 13.0, "asymmetry": 0.96}, "Te3": {"Vzz_1e21_V_per_m2": -14.1, "asymmetry": 0.42}}}, "ground_state": {"method": "r²SCAN+rVV10", "program": "dft", "energy_above_hull_meV_per_atom": 9, "magnetic_order": "none"}, "notes_on_the_results": {"notes": ["At Mo1, Mo2, Mo3, Te1, Te2 and Te3, a coarser mesh of k-points may change the gradient by up to a quarter, or by 0.04 × 10²¹ V/m² where it is small.", "Where the asymmetry is near 1, Vzz's sign and axis say little.", "The remaining notes are on the crystal's structure and ground state.", "The ground state's bands, in r²SCAN+rVV10, touch or overlap only slightly, and that functional can close a real gap."]}, "run_times": {"this_property": ["r²SCAN+rVV10 single point with electric field gradients, 2 runs (13 atoms): 32 s (288 k-points) and 75 s (675 k-points) on 16 vCPUs (AMD EPYC)."]}}